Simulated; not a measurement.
{"formula": "AsP3", "space_group": "Cm", "property": "Bader charges", "method": {"name": "r²SCAN+rVV10, with Bader's analysis of the density", "program": "our DFT code", "known_error": "In our tests on over 100 crystals, our DFT code's and VASP's mean charges of an element differed by 0.01 e in the median, and by about 0.3 e at most, in perchlorates, where our DFT code's match a calculation with all the electrons."}, "notes": ["Sites are numbered by element in the order of the structure's list, and are given only where an element's atoms differ by 0.05 e or more.", "A Bader charge is not an oxidation state: in a salt it's usually smaller, and in an alloy it also counts how the atoms share the space.", "Our own script averages the atoms' charges, and gives any maximum of the density on a bond between two like atoms of a non-metal or metalloid to those atoms."], "caution": "The crystal's structure or ground state is in some doubt; see the notes after the results.", "structure": {"cell": {"a": 10.968, "b": 3.35, "c": 5.804, "beta": 121.92}, "sites": [["As", "2a", 0, 0, 0], ["P", "2a", 0.1423, 0, 0.8021], ["P", "2a", 0.5143, 0, 0.5098], ["P", "2a", 0.6437, 0, 0.3128]], "relaxed_in": "r²SCAN+rVV10", "starting_structure": "a calculated one from the Alexandria database"}, "values": {"mean_charges_e": {"As": 0.21, "P": -0.07}, "charges_of_unlike_sites_e": {"P1": -0.07, "P2": -0.02, "P3": -0.12}, "mean_basin_volumes_Å3": {"As": 23.1, "P": 22.5}}, "ground_state": {"method": "r²SCAN+rVV10", "program": "our DFT code", "energy_above_hull_meV_per_atom": 61, "magnetic_order": "none"}, "notes_on_the_results": {"notes": ["The remaining notes are on the crystal's structure and ground state.", "In r²SCAN+rVV10, a gap as narrow as this crystal's is often half the real one, or less."]}, "run_times": {"this_property": ["Our DFT code, r²SCAN+rVV10 single point with Bader charges (4 atoms, 432 k-points): 18 s on 4 vCPUs (AMD EPYC)."]}}